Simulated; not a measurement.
{"formula": "Y6C3TeS2", "space_group": "C2/m", "property": "band gap", "method": {"name": "HSE06, without phonons or spin–orbit coupling, but for the values that name the coupling", "program": "dft", "known_error": "In our tests on 27 semiconductors to which it gave under 1 eV, HSE06 missed the measured gap by 0.2 eV on average."}, "notes": ["HSE06's band edges were sought on its k-mesh, at points where the ground state's bands lie at or near their edges, and where its own levels pointed to a narrower gap. So a place that symmetry doesn't fix is usually taken from those bands, and is only rough.", "The change that spin–orbit coupling makes to the gap is from HSE06 made self-consistent with it.", "In our tests on 16 gaps under 4 eV, HSE06 with the coupling was 0.2 eV narrower than measured on average, and it can be 1 eV narrower in an ionic crystal.", "Coordinates of k are in the reciprocal axes of the conventional cell."], "caution": "Some of these results are doubtful; see the notes after them.", "structure": {"cell": {"a": 17.083, "b": 3.771, "c": 7.879, "beta": 106.78}, "sites": [["Y", "4i", 0.1602, 0, 0.1038], ["Y", "4i", 0.1811, 0, 0.564], ["Y", "4i", 0.4886, 0, 0.7859], ["C", "2a", 0, 0, 0], ["C", "4i", 0.3313, 0, 0.671], ["Te", "2c", 0, 0, 0.5], ["S", "4i", 0.3326, 0, 0.1657]], "relaxed_in": "r²SCAN", "starting_structure": "a calculated one from the Alexandria database"}, "values": {"band_gap_eV": 0.16, "gap_type": "indirect", "valence_top_at": "Γ", "conduction_bottom_at": "zone-boundary point k = (1, 0, 0)", "least_direct_gap_eV": 0.42, "least_direct_gap_at": "near k = (0.42, 0, 0.01)", "band_gap_with_spin_orbit_eV": 0.1, "least_direct_gap_with_spin_orbit_eV": 0.38}, "ground_state": {"method": "r²SCAN", "program": "dft", "energy_above_hull_meV_per_atom": 42, "band_gap_eV": 0.0, "band_gap_with_spin_orbit_eV": 0.0, "magnetic_order": "none"}, "notes_on_the_results": {"notes": ["In so narrow a gap the coupling may have inverted the bands, which this calculation doesn't check.", "The remaining notes are on the crystal's structure and ground state.", "The ground state's bands, in r²SCAN, touch or overlap only slightly, and that functional can close a real gap."]}, "run_times": {"this_property": ["HSE06 single point with band energies, 11 runs (12 atoms): from 19 s (30 k-points, bands at 2 k-points) to 40 s (80 k-points, bands at 10 k-points) on 16 vCPUs (AMD EPYC), summing to 5.0 min.", "HSE06+SOC single point with band energies, 4 runs (12 atoms, 60 k-points): from 2.2 min (bands at 1 k-point) to 2.8 min (bands at 10 k-points) on 32 vCPUs (AMD EPYC), summing to 10 min.", "Together these used 6.8 vCPU-hours."]}}